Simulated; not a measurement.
{"formula": "LaIr6Ge4", "space_group": "P-6m2", "property": "Mössbauer parameters", "of": {"nucleus": "193Ir"}, "method": {"name": "r²SCAN", "program": "dft", "known_error": "These runs use's own PAW data, which differ from the ground state's."}, "notes": ["Spin–orbit coupling is left out, which can move the gradients at and beside Ir. In our tests it moved some heavy elements' by next to nothing, and Bi's in Bi₂Se₃ by over half."], "structure": {"cell": {"a": 7.181, "c": 3.939}, "sites": [["La", "1a", 0, 0, 0], ["Ir", "3j", 0.5333, 0.4667, 0], ["Ir", "3k", 0.2009, 0.7991, 0.5], ["Ge", "1c", "1/3", "2/3", 0], ["Ge", "3k", 0.8033, 0.1967, 0.5]], "relaxed_in": "r²SCAN", "starting_structure": "a guess, made by putting other elements into another crystal's structure, and relaxing or resizing it with learned potentials"}, "values": {"sites": {"Ir1": {"isomer_shift_mm_per_s": -1.19, "quadrupole_splitting_mm_per_s": 1.88, "Vzz_1e21_V_per_m2": 11.9, "asymmetry": 0.42, "Vzz_axis": "at right angles to c"}, "Ir2": {"isomer_shift_mm_per_s": -0.92, "quadrupole_splitting_mm_per_s": 1.44, "Vzz_1e21_V_per_m2": 9.21, "asymmetry": 0.26, "Vzz_axis": "along c"}}, "mean_isomer_shift_mm_per_s": -1.05}, "ground_state": {"method": "r²SCAN", "program": "dft", "energy_above_hull_meV_per_atom": 0, "magnetic_order": "none"}, "notes_on_the_results": {"notes": ["The parameters are for atoms at rest. Velocities are for the γ ray of 73 keV. The splitting has the sign of eQVzz, for the ground level's tabulated quadrupole moment Q of +751 mb (Stone, IAEA, INDC(NDS)-0833, 2021). A site's number counts its element's sites in the structure's order.", "By Löwdin's projections in the DFT code, Ir1's d orbitals hold 8.06 electrons, and dxy + dx²−y² − (dxz + dyz)/2 − dz² is +0.04, with z along the axis of Vzz; Ir2's d orbitals hold 8.10 electrons, and dxy + dx²−y² − (dxz + dyz)/2 − dz² is −0.08, with z along the axis of Vzz. These counts move charge from anions to cations, so they compare only between sites with like neighbours, and to about 0.03 electron. A positive imbalance makes Vzz more positive, but uneven p orbitals, which aren't counted, often outweigh it.", "The isomer shift is against Ir metal, from the density at the nucleus by a straight line that is fitted to the measured shifts of 7 sites. So few sites make the known error itself unsure, and five of them are complex ions, which we calculated in salts of our own choice."]}, "run_times": {"this_property": ["r²SCAN single point with electric field gradients (11 atoms, 1,296 k-points): 2.0 min on 4 vCPUs (Intel Xeon).", "r²SCAN single point with electric field gradients on a coarser k-mesh as a check (11 atoms, 637 k-points): 43 s on 4 vCPUs (Intel Xeon).", "r²SCAN single point (11 atoms, 637 k-points): 42 s on 4 vCPUs (AMD EPYC).", "Together these used 14 vCPU-minutes."]}}